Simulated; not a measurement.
{"formula": "K2VBr2F4", "space_group": "Fmmm", "property": "relaxed structure and formation energy", "method": {"name": "r²SCAN+U (U = 1 eV on V)", "program": "dft", "known_error": "On oxides and halides with a U in our tests, it missed measured formation enthalpies by 0.03 eV per atom and volumes by 1% on average. Its competing phases and elements may have used any of our builds. Put on one zero, their energies agreed within 0.13 meV per atom in nine of ten, but about one magnetic run in fifty ended in another state."}, "notes": ["A learned potential took the relaxation's first steps, and DFT finished it. No distortion of lower symmetry was looked for, except any that an order of spins or orbitals brings, so the crystal may be unstable against one.", "The hull is built from a list of measured and predicted phases of these elements, in the same method. Most of those were relaxed by a learned potential and then loosely by DFT, which in a few left the potential's cell as it was.", "The energies of the metals with a U, and of O₂, F₂ and Cl₂, each have a shift that is fitted to measured formation enthalpies.", "In our tests on fluorides of Cr and Co, the method favoured the metal's higher valence by about 0.2 eV per metal atom, which bears on the energy above the hull.", "The formation energy is relative to bcc K, V's fitted energy, solid Br₂ and F₂'s fitted energy.", "Our list of phases has no other structure of this formula, so none was compared.", "In our tests on five chlorides and bromides, the gap in r²SCAN with a U was up to 1.5 eV too narrow. We have tested no fluoride, whose gap may be several eV too narrow.", "r²SCAN+U can choose the wrong magnetic order, or give one to a crystal that really has none.", "A U can give moments to a compound with one d electron that really has none, as it does the metal SrVO₃, and VO₂, whose ions really pair."], "caution": "Some of these results are doubtful; see the notes after them.", "structure": {"cell": {"a": 8.78, "b": 9.564, "c": 9.583}, "sites": [["K", "8f", 0.25, 0.25, 0.25], ["V", "4a", 0, 0, 0], ["Br", "8g", 0.2887, 0, 0], ["F", "16m", 0, 0.1328, 0.1372]], "relaxed_in": "r²SCAN+U (U = 1 eV on V)", "before_relaxation": {"source": "a calculated one, made by putting other elements into a structure from the Materials Project or the Crystallography Open Database and relaxing it with the learned potential PET-OMat", "space_group": "Fmmm", "cell": {"a": 8.852, "b": 9.684, "c": 10.031}, "sites": [["K", "8f", 0.25, 0.25, 0.25], ["V", "4a", 0, 0, 0], ["Br", "8g", 0.2887, 0, 0], ["F", "16m", 0, 0.136, 0.1322]]}}, "values": {"formation_energy_eV_per_atom": -2.591, "energy_above_hull_meV_per_atom": 8, "band_gap_eV": 1.39, "gap_is_direct": false, "least_direct_gap_eV": 1.43, "density_g_per_cm3": 3.01, "volume_Å3_per_atom": 22.35, "magnetic_order": "ferromagnetic", "kind_of_order_is_decided_in_this_method": false, "net_moment_μB_per_formula_unit": 1.0, "dimensions_of_bonding": 3, "is_polar": false, "nearest_neighbours_Å": {"V–F": 1.83, "V–Br": 2.53, "K–F": 2.69}, "neighbours": {"K": "4 F at 2.69 Å and 4 Br at 3.40 Å", "V": "4 F at 1.83 Å and 2 Br at 2.53 Å [VF₄Br₂ octahedron]", "Br": "1 V at 2.53 Å and 4 K at 3.40 Å", "F": "1 V at 1.83 Å and 2 K at 2.69 Å"}, "lowest_mixture_of_other_formulas": [{"formula": "K2VF6", "space_group": "C2/m", "share_of_atoms": 0.333, "formation_energy_eV_per_atom": -3.171, "structure_is_from": "OQMD"}, {"formula": "VF3", "space_group": "R-3c", "share_of_atoms": 0.296, "formation_energy_eV_per_atom": -3.192}, {"formula": "KBr", "space_group": "Fm-3m", "share_of_atoms": 0.222, "formation_energy_eV_per_atom": -1.988, "structure_is_from": "the Materials Project"}, {"formula": "KBr3", "space_group": "Pnma", "share_of_atoms": 0.148, "formation_energy_eV_per_atom": -1.037, "structure_is_by_analogy": true}], "energy_above_that_mixture_meV_per_atom": 8}, "notes_on_the_results": {"notes": ["Another state ties with parallel spins, which are shown by convention.", "The lowest orders that were compared lie within 1 meV per magnetic atom of each other, so in this method the crystal would order only below about 10 K, if at all, unless other pairs of spins couple more strongly.", "The crystal's structure is within 0.1 Å of space group I4/mmm.", "The relaxed crystal is itself among the listed phases, one from our own calculations.", "The magnetic order is undecided, since the lowest states are too close to rank with confidence.", "The gap depends on the order: in r²SCAN+U and on the same k-points, another state, with opposed spins and no net moment, has a gap that is 0.08 eV wider.", "Occupations of the d shells' natural orbitals, out of 1 for each spin, with U = 1 eV on V: V, majority 0.99, 0.37, 0.30, 0.19, 0.18 and minority 0.32, 0.27, 0.17, 0.15, 0.11.", "The electrons with a U may settle in several states, and this is the lowest that a search found in this cell.", "The band gap is indirect, from the zone-boundary point k = (1, 0, 0) to the zone-boundary point k = (0, 1, 0). Both edges of the gap belong to the majority spin. The least direct gap within one spin lies at the zone-boundary point k = (0, 1, 0). Here k is in the reciprocal axes of the conventional cell."]}, "run_times": {"relaxation_and_ground_state": ["r²SCAN+U single point, 9 runs: from 7 s (9 atoms, 4×4×4 k-mesh, light settings) to 19 s (18 atoms, 32 k-points, spin-polarised, light settings) on 4 vCPUs (AMD EPYC), summing to 2.0 min.", "r²SCAN+U single point (18 atoms, 32 k-points, spin-polarised, light settings): 10 s on 16 vCPUs (AMD EPYC).", "r²SCAN+U search for the lowest filling of the orbitals, 2 runs (9 atoms, 16 k-points, spin-polarised, light settings): 6 to 32 s each on 4 vCPUs.", "r²SCAN+U relaxation, 4 runs (spin-polarised): from 10 s (9 atoms, 6×6×6 k-mesh, 2 steps) to 26 s (18 atoms, 108 k-points, 2 steps) on 16 vCPUs (AMD EPYC), summing to 62 s.", "r²SCAN+U single point with band energies (9 atoms, 6×6×6 k-mesh, bands at 66 k-points, spin-polarised): 13 s on 16 vCPUs (AMD EPYC).", "r²SCAN+U single point with band energies (9 atoms, 6×6×6 k-mesh, bands at 8 k-points, spin-polarised): 19 s on 4 vCPUs (AMD EPYC).", "Together these used 34 vCPU-minutes."]}}